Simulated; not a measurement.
{"property": "adsorption energy", "adsorbate": "SiH4", "adsorbate_name": "silane", "adsorbate_formula": "H4Si", "surface": "bare W(110)", "series": ["Adsorption of the hydrides of Si, P, S and Cl on bare W(110), changing the element", "Adsorption of the chlorosilanes on bare W(110), changing the number of Cl", "Adsorption of the methylsilanes on bare W(110), changing the number of methyl groups", "Adsorption of the dimethylaminosilanes on bare W(110), changing the number of amino groups", "Adsorption of SiHx on bare W(110), changing the number of H", "Adsorption of the compounds SiX4 on bare W(110), changing the ligands", "Adsorption of the compounds MH4 on bare W(110), changing the central atom M", "Adsorption of SiH4 on the close-packed faces of bare metals, changing the metal", "Adsorption of SiH4 on the metals, nitrides and oxides that meet in selective deposition, changing the surface"], "definition": "The energy of the slab with one adsorbate, less those of the relaxed clean slab and the free adsorbate, so that a negative one means binding. It has no zero-point, thermal or spin–orbit term.", "method": "Plane-wave PAW DFT, with a dipole correction and Gaussian smearing of 0.2 eV, extrapolated to none. r²SCAN+rVV10 relaxed the slabs at a cutoff of 570 eV with a Γ-centred 3×3 mesh. rev-vdW-DF2, vdW-DF2 and RPBE each relaxed the lowest structure and its references again, with no search of its own (so a looser form may be lower in it) and with the slab scaled to its own lattice, at 510 eV (570 for vdW-DF2). The free adsorbate is in a box, at Γ with 0.01 eV of smearing. The DFT code's cutoffs are the middle of a smooth edge, and its single points have its search for lower electronic states. The slab's runs have no spin.", "slab": "The slab was cut from the bulk crystal, with 4 atomic layers. The lowest 2 are held at the bulk's places. Its cell has 64 W, and one adsorbate on one side, which is 0.88 per nm².", "search": "The learned potential PET-MAD with D3 and another learned potential proposed poses from 208 starts and 48 further moves. DFT took a few steps in 8 trials, and went on to relax 5. The search was for the whole molecule, and didn't look for its reactions, whose products may lie much lower. Starts were put in contact, so a barrier may lie between the gas and a structure here.", "known_errors": "Against 16 measured energies of NH₃ and small organic molecules on Cu, Ag, Au and Pt, r²SCAN+rVV10 failed our check. It missed them by 0.22 eV on average (31% of their mean), always binding too strongly, and changes between like cases by 0.22 eV (42%). The other methods' errors in the energies were 11% in rev-vdW-DF2, 34% in vdW-DF2 and 55% in RPBE (4 cases). None of those adsorbates had Si. Against the RPA on its own structures, on Cu, Ru, Mo and TiN, r²SCAN+rVV10 bound molecules more strongly by 0.42 eV on average (44%, in 38 cases), and atoms and radicals by 0.45 eV (12%, in 17). rev-vdW-DF2 did so by 21% and 13%. In 70 random cases, two searches that were at least as thorough as this one differed by over 0.05 eV in five (by up to 1.2 eV, or about 50%), and in a sixth only one of them found a minimum with the molecule whole. So a lower structure is missed in a few per cent or more. In 25 cases, 1.3 to 2 times the area moved the energy by 0.02 eV on average (1%), and 0.19 at most. On ten metallic faces two more held layers moved CO's and O's energies by 0.06 eV on average (2%), and by 0.13 at most.", "doubts": ["Some of these results are doubtful; see the notes after them."], "adsorption_energy_eV": {"r²SCAN+rVV10": -3.14, "rev-vdW-DF2": -2.69, "vdW-DF2": -1.44, "RPBE": -2.18}, "agreement": "The 4 functionals agree on the sign. They span 1.70 eV, or 54% of r²SCAN+rVV10's value.", "lower_product_from_another_start": {"about": "So in r²SCAN+rVV10 the whole adsorbate is at best metastable. The barrier to this wasn't calculated and may be high, and other products may lie lower.", "binding": "It is split into SiH3 (bonded to the surface's W) and H (bonded to the surface's W). Within the adsorbate 1 Si–H bond opened.", "energy_from_the_same_zero_eV": {"r²SCAN+rVV10": -3.58, "rev-vdW-DF2": -3.06, "vdW-DF2": -1.74, "RPBE": -2.54}}, "in_r²SCAN+rVV10": {"geometry": {"about": "A bond here is a distance within 0.4 Å of the sum of two covalent radii, or 0.3 Å with H.", "binding": "Its Si is bonded to 3 W of the surface; 3 of its H are each bonded to 1 W of the surface.", "bonds_to_the_surface": {"adsorbate Si (which had bonds to 4 H) to surface W": {"ang": [2.51, 2.51, 2.59], "bond_index_ICOBI": [0.43, 0.43, 0.31]}, "adsorbate H (which had bonds to 1 Si) to surface W": {"ang": [1.81, 1.81, 1.84], "bond_index_ICOBI": [0.35, 0.35, 0.34]}}, "height_of_its_lowest_Si_over_the_outermost_W_ang": 1.89, "its_most_changed_bonds_free_and_adsorbed_ang": {"Si–H": [[1.481, 1.751], [1.481, 1.75], [1.481, 1.749], [1.481, 1.478]]}, "largest_move_in_the_slab_but_for_H_ang": {"W": 0.1}, "shortest_distance_to_its_periodic_images_ang": 8.3}, "parts_of_the_energy_eV": {"straining_the_slab": 0.18, "straining_the_adsorbate": 2.65, "joining_the_two_in_those_shapes": -5.97}, "rVV10's_term_within_the_whole_eV": -0.3, "bader_charges_e": {"net_on_the_adsorbate's_atoms": -0.73, "at_its_closest_bonds_before_and_after": {"adsorbate Si (which had bonds to 4 H)": [2.77, 1.56], "adsorbate H (which had bonds to 1 Si)": [-0.69, -0.55], "surface W": [-0.06, 0.17]}}, "dipole_of_the_free_adsorbate_debye": 0.0, "work_function_clean_and_covered_eV": [4.99, 4.75], "d_band_centre_of_the_clean_site_from_the_fermi_level_eV": {"W": 0.0}, "vibrations": {"about": "Harmonic and unscaled. The slab is fixed. Modes against the surface are rough, and those under 100 cm⁻¹ aren't listed.", "free_per_cm": [2243, 2243, 2242, 2233, 977, 977, 908, 907, 907], "adsorbed_per_cm": [2231, 1670, 1657, 1547, 1048, 985, 956, 683, 588, 552, 378, 357, 337, 221, 180], "change_of_zero_point_energy_on_adsorption_eV": -0.02}, "other_relaxed_structures": [{"binding": "Its Si is bonded to 2 W of the surface; 2 of its H are each bonded to 1 W of the surface.", "closest_bonds": ["adsorbate Si (which had bonds to 4 H) to surface W, 2.56 Å", "adsorbate Si (which had bonds to 4 H) to surface W, 2.57 Å"], "energy_from_the_same_zero_eV": -2.34}], "structure": {"about": "In Å, from the slab's nearest atom, with z along the outward normal.", "cell_ang": [[10.951, 0.0, 0.0], [-3.65, 10.325, 0.0], [0.0, 0.0, 24.0]], "adsorbate": ["Si 1.33 1.04 1.86", "H 2.10 2.61 1.79", "H 0.10 -0.21 1.80", "H 1.21 1.12 3.33", "H 2.75 0.03 1.87"], "nearest_atoms_of_the_slab": ["W 0.00 0.00 0.00", "W 1.87 2.64 0.00", "W 2.83 -0.02 0.03", "W 4.62 2.60 -0.06", "W 0.95 -2.58 -0.06", "W -0.89 2.61 -0.02", "W 5.52 0.02 -0.03", "W 3.69 -2.57 -0.03", "W -2.73 0.03 -0.04", "W 0.93 5.20 -0.04", "W 3.68 5.19 -0.06", "W -1.80 -2.56 -0.06"]}}, "as_the_other_functionals_relaxed_it": {"rev-vdW-DF2": {"lattice_longer_by_percent": 0.3, "bond_from_its_Si_to_W_ang": 2.52}, "vdW-DF2": {"lattice_longer_by_percent": 2.7, "bond_from_its_Si_to_W_ang": 2.58}, "RPBE": {"lattice_longer_by_percent": 1.1, "bond_from_its_Si_to_W_ang": 2.53}}, "orbital_levels_from_the_vacuum_eV": {"about": "An empty level within 1.2 eV of the vacuum is left out.", "r²SCAN+rVV10": {"free_adsorbate": {"highest_filled": -8.83}}}, "notes_on_the_results": {"doubts": ["It counts as whole, but has 3 Si–H bonds stretched by over 18%, and so has gone part of the way to a reaction."]}, "runs_below": "They are those on the slab with its adsorbate, and any that ran out of memory. The references' had like inputs, and are left out with their warnings. The first steps were stopped after six on purpose, which the DFT code can call a failure.", "run_times": ["relaxations with a learned potential, and not DFT (69 atoms): 11 s on one shared H100.", "search for poses with the learned potential PET-MAD-S 1.6.0 and D3 (69 atoms): 648 s on 16 vCPUs (AMD EPYC).", "r²SCAN+rVV10 first steps from several poses in the DFT code, 3 runs (69 atoms): 592 to 1,647 s each on 8 vCPUs (AMD EPYC).", "r²SCAN+rVV10 relaxation, 3 runs (69 atoms): 153 to 879 s each on 8 vCPUs (AMD EPYC).", "r²SCAN+rVV10 forces at displaced structures, for vibrations, in the DFT code (69 atoms): 3,458 s on 8 vCPUs (AMD EPYC).", "r²SCAN+rVV10 single point, 3 runs (69 atoms): 226 to 702 s each on 8 vCPUs (AMD EPYC).", "rev-vdW-DF2 relaxation, 2 runs (69 atoms): 136 to 269 s each on 8 vCPUs (AMD EPYC).", "rev-vdW-DF2 single point, 2 runs (69 atoms): 75 to 100 s each on 8 vCPUs (AMD EPYC).", "vdW-DF2 relaxation, 2 runs (69 atoms): 283 to 371 s each on 8 vCPUs (AMD EPYC).", "vdW-DF2 single point, 2 runs (69 atoms): 121 to 136 s each on 8 vCPUs (AMD EPYC).", "RPBE relaxation, 2 runs (69 atoms): 212 to 213 s each on 8 vCPUs (AMD EPYC).", "RPBE single point, 2 runs (69 atoms): 86 to 95 s each on 8 vCPUs (AMD EPYC)."]}